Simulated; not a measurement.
{"formula": "Ba2CaIn2P4", "space_group": "C2/m", "property": "infrared spectrum", "method": {"name": "r²SCAN+rVV10, from the harmonic vibrations at Γ and the Born charges, with the response to a field in r²SCAN", "program": "dft", "known_error": "In our tests of r²SCAN on 200 measured infrared and Raman lines of 41 crystals, half of the frequencies were within 1.6% and nine in ten within 7%, soft ones worst, but no intensity was compared with a measurement."}, "notes": ["By symmetry, the optical modes are 8Ag + 4Bg, seen in Raman spectra alone; and 4Au + 8Bu, seen in infrared spectra alone.", "Only a few kinds of bond are examined in naming a mode's motion, so it may also stretch others.", "The lines are at their harmonic, transverse frequencies. Stability away from Γ wasn't calculated. Intensities are areas, averaged over directions and for a mole of the formula as it's written. A relative one has the largest as 100, and is null where symmetry forbids the line. Brackets give the direction of the field that is absorbed. Only the main shares of the kinetic energy are given."], "caution": "Some of these results are doubtful; see the notes after them.", "values": {"infrared_active_lines": 12, "strongest_line_cm-1": 224, "its_intensity_km_per_mol": 962, "total_intensity_km_per_mol": 4844, "highest_polar_longitudinal_frequency_cm-1": 349, "lines": [{"frequency_cm-1": 54, "symmetry": "Bg", "relative_intensity": null, "raman_active": true, "kinetic_energy": "Ba 100%"}, {"frequency_cm-1": 59, "symmetry": "Bu (⊥ b)", "relative_intensity": 2, "raman_active": false, "kinetic_energy": "In 41%, Ba 39%, Ca 15%"}, {"frequency_cm-1": 70, "symmetry": "Au (∥ b)", "relative_intensity": 4, "raman_active": false, "kinetic_energy": "Ba 53%, In 39%"}, {"frequency_cm-1": 75, "symmetry": "Ag", "relative_intensity": null, "raman_active": true, "kinetic_energy": "Ba 87%"}, {"frequency_cm-1": 84, "symmetry": "Ag", "relative_intensity": null, "raman_active": true, "kinetic_energy": "In 70%, Ba 18%"}, {"frequency_cm-1": 92, "symmetry": "Bg", "relative_intensity": null, "raman_active": true, "kinetic_energy": "In 82%, P 18%"}, {"frequency_cm-1": 94, "symmetry": "Bu (⊥ b)", "relative_intensity": 32, "raman_active": false, "kinetic_energy": "Ba 40%, In 32%, P 21%"}, {"frequency_cm-1": 96, "symmetry": "Ag", "relative_intensity": null, "raman_active": true, "kinetic_energy": "Ba 72%, In 26%"}, {"frequency_cm-1": 116, "symmetry": "Ag", "relative_intensity": null, "raman_active": true, "kinetic_energy": "In 57%, P 26%, Ba 17%"}, {"frequency_cm-1": 133, "symmetry": "Au (∥ b)", "relative_intensity": 13, "raman_active": false, "kinetic_energy": "P 43%, Ca 42%"}, {"frequency_cm-1": 134, "symmetry": "Bu (⊥ b)", "relative_intensity": 55, "raman_active": false, "kinetic_energy": "Ba 35%, P 34%, Ca 29%"}, {"frequency_cm-1": 158, "symmetry": "Bu (⊥ b)", "relative_intensity": 25, "raman_active": false, "kinetic_energy": "Ca 51%, P 45%"}, {"frequency_cm-1": 183, "symmetry": "Ag", "relative_intensity": null, "raman_active": true, "kinetic_energy": "P 89%"}, {"frequency_cm-1": 185, "symmetry": "Bu (⊥ b)", "relative_intensity": 86, "raman_active": false, "kinetic_energy": "P 54%, Ca 25%, In 19%", "motion": "stretches In–P"}, {"frequency_cm-1": 186, "symmetry": "Bg", "relative_intensity": null, "raman_active": true, "kinetic_energy": "P 98%"}, {"frequency_cm-1": 224, "symmetry": "Au (∥ b)", "relative_intensity": 100, "raman_active": false, "kinetic_energy": "Ca 49%, P 49%"}, {"frequency_cm-1": 227, "symmetry": "Ag", "relative_intensity": null, "raman_active": true, "kinetic_energy": "P 95%"}, {"frequency_cm-1": 230, "symmetry": "Bu (⊥ b)", "relative_intensity": 7, "raman_active": false, "kinetic_energy": "Ca 52%, P 43%"}, {"frequency_cm-1": 250, "symmetry": "Au (∥ b)", "relative_intensity": 65, "raman_active": false, "kinetic_energy": "P 82%, In 17%", "motion": "stretches In–P"}, {"frequency_cm-1": 255, "symmetry": "Bg", "relative_intensity": null, "raman_active": true, "kinetic_energy": "P 84%, In 16%", "motion": "stretches In–P"}, {"frequency_cm-1": 270, "symmetry": "Bu (⊥ b)", "relative_intensity": 43, "raman_active": false, "kinetic_energy": "P 77%, In 15%", "motion": "stretches In–P"}, {"frequency_cm-1": 272, "symmetry": "Ag", "relative_intensity": null, "raman_active": true, "kinetic_energy": "P 89%", "motion": "stretches In–P"}, {"frequency_cm-1": 317, "symmetry": "Bu (⊥ b)", "relative_intensity": 73, "raman_active": false, "kinetic_energy": "P 85%", "motion": "stretches In–P"}, {"frequency_cm-1": 328, "symmetry": "Ag", "relative_intensity": null, "raman_active": true, "kinetic_energy": "P 87%", "motion": "stretches In–P"}]}, "structure": {"cell": {"a": 16.009, "b": 4.176, "c": 7.614, "beta": 108.73}, "sites": [["Ba", "4i", 0.1219, 0, 0.5464], ["Ca", "2a", 0, 0, 0], ["In", "4i", 0.3339, 0, 0.0098], ["P", "4i", 0.2141, 0, 0.2025], ["P", "4i", 0.4807, 0, 0.254]], "relaxed_in": "r²SCAN+rVV10", "starting_structure": "a calculated one from the Alexandria database"}, "ground_state": {"method": "r²SCAN+rVV10", "program": "dft", "energy_above_hull_meV_per_atom": 12, "magnetic_order": "none"}, "notes_on_the_results": {"notes": ["The second strongest line, at 185 cm⁻¹, is 86% as strong as the strongest, so a small error could make them change places.", "The Born charges, as means over directions and each element's atoms, are 2.85 for Ba, 2.22 for Ca, 2.32 for In and −3.14 for P. A line's dipole needn't follow from the mean Born charges, since their principal values run from 2.42 to 3.46 for Ba, from 1.31 to 3.01 for Ca and from 1.32 to 2.89 for In.", "The remaining notes are on the crystal's structure and ground state.", "At its size, the gap in r²SCAN+rVV10 is typically 20 to 40% too narrow, by our tests, and can be under half the real one."]}, "run_times": {"this_property": ["r²SCAN+rVV10 finite-difference Γ-point phonons with their ground state (9 atoms, 160 k-points): 80 s on 16 vCPUs (AMD EPYC).", "r²SCAN DFPT permittivity and Born charges with their ground state (9 atoms, 160 k-points, further k-points of its own for the field's response): 2.5 min on 16 vCPUs (AMD EPYC).", "Together these used 62 vCPU-minutes."]}}